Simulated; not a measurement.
{"formula": "La2FeSi", "space_group": "R3m", "property": "plasma frequency and Fermi velocity", "method": {"name": "r²SCAN+rVV10", "program": "The DFT code and BoltzTraP2 26.3.1", "known_error": "In our tests on 28 metals, its plasma frequencies missed the measured ones by 13% in the median and were mostly too high, most of all in the magnets Fe and FeSn, at 1.7 and 2.6 times the measured."}, "notes": ["BoltzTraP2 interpolated the bands from 266 irreducible k-points. The sums over the Fermi surface are at 300 K, without spin–orbit coupling. The plasma frequency is Drude's, unscreened. All electrons are taken to have one mean free path λ, which isn't calculated. Correlations that make electrons heavier are left out.", "These are the figures of the magnetic order that is given, and can change much with that order.", "The remaining notes are on the crystal's structure and ground state.", "r²SCAN puts the magnetic metals Cr, Fe and Co too low in energy beside many of their compounds, so one that has been made can seem unstable, most of all where that element is among its competing phases.", "r²SCAN+rVV10 can give a metal moments that are too large, or that the real one lacks, and can choose the wrong order."], "values": {"plasma_frequency_eV": 1.35, "rms_fermi_velocity_1e5_m_per_s": 1.59, "resistivity_times_mean_free_path_1e-16_ohm_m2": 55.9, "lowest_plasma_frequency_eV": 0.79, "highest_plasma_frequency_eV": 1.56, "resistivity_times_mean_free_path_along_best_axis_1e-16_ohm_m2": 45.3, "resistivity_times_mean_free_path_along_worst_axis_1e-16_ohm_m2": 105}, "structure": {"cell": {"a": 4.127, "c": 22.972}, "sites": [["La", "3a", 0, 0, 0], ["La", "3a", 0, 0, 0.1748], ["Fe", "3a", 0, 0, 0.4195], ["Si", "3a", 0, 0, 0.7553]], "relaxed_in": "r²SCAN+rVV10", "starting_structure": "a calculated one from the Alexandria database"}, "ground_state": {"method": "r²SCAN+rVV10", "program": "dft", "energy_above_hull_meV_per_atom": 169, "magnetic_order": "antiferromagnetic"}, "notes_on_the_results": {"notes": ["The plasma frequency is 1.56 eV in the ab plane and 0.79 along c, with a root mean square of 1.35. On their own k-mesh, these sums have 0.78 states per eV and atom at the Fermi level.", "The resistivity times λ is 45.3 × 10⁻¹⁶ Ω m² in the ab plane and 105 along c, with a harmonic mean of 55.9."]}, "run_times": {"this_property": ["r²SCAN+rVV10 single point with band energies, 5 runs (8 atoms, 432 k-points, spin-polarised): from 29 s (bands at 266 k-points) to 59 s (bands at 320 k-points) on 16 vCPUs (AMD EPYC), summing to 3.6 min.", "BoltzTraP2, band interpolation and Boltzmann transport, 3 runs (8 atoms, 14 bands): from 4 s (40 irreducible k-points) to 4 s (266 irreducible k-points) on 4 vCPUs (AMD EPYC), summing to 12 s.", "Together these used 59 vCPU-minutes."]}}